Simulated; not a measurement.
{"material": "amorphous Sn₅₆Ga₂₃In₂₁ oxide", "nominal_atomic_percent": {"Ga": 8.27, "In": 7.55, "O": 64.03, "Sn": 20.14}, "how_its_cells_were_made": "The learned potential PET-MAD-S 1.6 cooled 6 melts of about 100 atoms (starting temperature 3400 to 4000 K) at 75 to 87 K/ps, with its pressure corrected to DFT's, to 45% of their starting temperature, and then to 300 K in a few ps. VASP, in r²SCAN+rVV10 without spin, then relaxed each glass's atoms and volume at 0 K. Springs kept the hot anions from pairing. So fast a quench leaves more disorder than a real glass has, and the composition may really crystallise or unmix.", "cell": "Number 4 of 6. One cell's values scatter about the glass's.", "atoms_in_the_cell": {"Ga": 8, "In": 8, "O": 66, "Sn": 21}, "structure": {"method": "A learned potential's quench, last relaxed in r²SCAN+rVV10 by our DFT code.", "cubic_cell_side_angstrom": 10.959, "positions_angstrom": {"Ga": [[8.49, 8.08, 7.46], [0.54, 0.14, 7.51], [4.66, 6.95, 10.31], [9.97, 9.77, 5.1], [6.11, 5.63, 7.91], [7.77, 0.29, 2.88], [8.65, 8.66, 2.05], [0.52, 4.68, 2.75]], "In": [[3.03, 4.42, 6.12], [6.31, 3.02, 1.71], [4.24, 3.89, 10.13], [9.49, 6.81, 4.51], [8.25, 0.95, 6.96], [1.22, 1.96, 4.78], [3.51, 1.42, 7.6], [0.04, 1.38, 10.61]], "O": [[1.01, 7.52, 10.45], [6.42, 10.1, 10.36], [5.19, 7.8, 8.63], [1.09, 5.54, 8.62], [0.39, 6.27, 3.69], [7.67, 6.46, 7.43], [1.76, 9.17, 3.08], [3.26, 5.74, 10.61], [7.63, 1.45, 8.9], [5.3, 10.77, 4.27], [4.45, 8.62, 2.64], [7.34, 1.96, 3.76], [10.05, 7.91, 8.42], [2.23, 6.42, 6.08], [8.24, 6.88, 2.68], [9.05, 7.91, 0.41], [7.74, 9.7, 7.94], [0.7, 9.86, 0.56], [3.28, 8.69, 5.14], [9.93, 10.72, 6.7], [7.05, 3.99, 7.76], [2.65, 0.97, 3.44], [4.06, 10.58, 8.5], [5.52, 9.02, 6.48], [9.57, 10.63, 10.01], [8.09, 10.62, 4.65], [2.5, 8.12, 8.07], [2.43, 0.66, 10.35], [4.12, 2.58, 6.0], [6.21, 0.91, 6.6], [10.58, 5.36, 1.18], [0.78, 1.34, 1.61], [5.03, 2.94, 3.43], [3.78, 2.92, 1.08], [2.28, 3.78, 4.15], [6.18, 7.33, 4.46], [10.0, 8.83, 3.35], [9.17, 10.7, 1.76], [0.26, 1.61, 8.56], [1.95, 0.62, 6.43], [9.04, 2.26, 10.95], [0.41, 8.37, 5.66], [3.1, 3.26, 8.47], [3.5, 6.22, 3.58], [10.67, 3.26, 3.59], [4.17, 10.89, 1.68], [5.51, 5.44, 9.59], [8.56, 8.37, 5.61], [1.18, 3.41, 6.45], [0.82, 9.85, 8.82], [6.16, 3.0, 10.59], [6.99, 9.45, 2.51], [4.68, 5.75, 6.72], [9.66, 3.86, 8.44], [8.94, 2.74, 5.95], [8.11, 4.08, 2.19], [8.28, 5.08, 4.9], [3.87, 8.7, 10.78], [5.29, 5.03, 1.93], [0.97, 3.54, 10.38], [5.87, 7.43, 0.82], [8.13, 5.25, 10.29], [6.83, 0.95, 1.38], [1.96, 4.81, 1.68], [10.25, 6.01, 6.4], [10.88, 0.29, 4.21]], "Sn": [[5.56, 1.73, 4.92], [5.4, 9.45, 1.03], [8.66, 5.78, 1.07], [3.57, 4.28, 2.72], [3.5, 10.1, 3.61], [0.76, 3.55, 8.38], [1.26, 5.56, 10.79], [7.94, 0.54, 10.69], [8.75, 3.37, 4.0], [2.54, 9.63, 9.71], [3.98, 7.66, 6.78], [1.84, 7.49, 4.31], [10.46, 8.82, 10.23], [0.2, 10.4, 2.41], [2.76, 1.25, 1.29], [7.92, 3.4, 9.59], [8.78, 4.69, 6.85], [5.85, 9.71, 8.39], [6.67, 9.19, 4.84], [0.72, 7.14, 7.4], [5.32, 6.83, 2.78]]}}, "density": {"method": "The volume that VASP's r²SCAN+rVV10 gave after the learned potential's quench.", "known_error": "It was 4% from the measured density (root mean square) in 45 oxide glasses and dense films.", "g_per_cm3": 6.34}, "thermal_conductivity": {"method": "Calculated by the harmonic theory of Allen and Feldman, in r²SCAN+rVV10 without spin, by our plane-wave PAW DFT code. That relaxed the cell's atoms again at its volume, to 0.003 eV/Å, and found its force constants by perturbation theory, at 500 eV and Γ. They were interpolated to 4×4×4 wavevectors, with the long-ranged forces of the Born charges. A mode's diffusivity sums its couplings to the others by the heat flux, and we gave that sum's delta function a Gaussian's standard deviation of 1 meV, which is four spacings of the lower half of the modes. The modes have Bose–Einstein statistics, and the structure is frozen at every temperature. Anharmonicity, the long free paths of sound waves, any electrons' heat and a film's interfaces are left out.", "known_error": "It usually reads low, and it failed its check on films. For about 55 bulk oxide glasses at room temperature, it gave a median 0.8 of the measured value, and 0.65 to 1.1 for eight in ten. About a quarter of those were measured as diffusivities, which we multiplied by our own heat capacities. For 19 oxide and nitride films the median was 0.8 too, but that range was 0.5 to 1.6, and it predicted the changes between one laboratory's films no better than assuming none. In–Zn and In–Ga–Zn oxides read 0.45 to 0.75, and no oxide of Hf or Zr could be checked. Other temperatures are nearly unchecked, and the cold values can be much lower still, as Si₃N₄'s was at 100 K.", "cautions": ["Some of these results are doubtful; see the notes after them."], "at_300_k_w_per_m_k": 0.777, "along_x_y_and_z_at_300_k_w_per_m_k": [0.755, 0.771, 0.805], "by_temperature_w_per_m_k": {"100 K": 0.424, "150 K": 0.563, "200 K": 0.66, "250 K": 0.729, "300 K": 0.777, "400 K": 0.837, "500 K": 0.87, "600 K": 0.89}, "notes_on_the_results": {"cautions": ["In this cell, some interpolated modes away from Γ are imaginary, and are left out."]}}, "dielectric_response": {"method": "Perturbation theory in r²SCAN+rVV10 by our DFT code, on a shifted 2×2×2 mesh, with the ions' part from the harmonic modes at Γ. One soft mode can dominate that part in a cell.", "known_error": "These weren't themselves checked against measurements. In 356 oxide cells both constants were a median 2% above those of a method in VASP, whose static constant erred by about 25% against measured oxides. That one was 1.6 to 1.8 times too high for five of nine films with much La or Zr, and only 0.4 to 0.6 of the four highest measured constants, those of Nb₂O₅, SrTa₂O₆, LaLuO₃ and a bismuth borate.", "electronic_dielectric_constant": 4.19, "static_dielectric_constant": 15.6, "mean_born_charges_e": {"Ga": 3.02, "In": 3.42, "O": -2.07, "Sn": 4.05}}, "run_times": ["r²SCAN+rVV10 relaxation, perturbation theory with a field and Allen–Feldman sums in our DFT code (103 atoms): 719 s on 16 vCPUs (AMD EPYC)."]}